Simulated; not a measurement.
{"material": "amorphous Si₄₃Al₃₄Zr₂₃ oxynitride with 11% N", "family": "silicate glasses and oxynitrides", "design": {"base": "Si", "second": "Al", "second_percent": 34, "third": "Zr", "third_percent": 23, "fourth": null, "fourth_percent": 0, "nitrogen": 11}, "nominal_atomic_percent": {"Al": 12.43, "N": 6.98, "O": 56.45, "Si": 15.72, "Zr": 8.41}, "method": "One cell of this glass, which learned potentials quenched from the melt and DFT then relaxed. One cell's values scatter about the glass's. Springs kept the hot anions from pairing. So fast a quench leaves more disorder than a real glass has, and the composition may really crystallise or unmix. VASP then calculated the cells in r²SCAN+rVV10 at one k-point, without spin. A cell counts as relaxed if no force is over 0.15 eV/Å. A learned potential proposes how the ions follow a strain or a field, and directions in which it slides are pinned. That can leave one cell's modulus a fifth too high. The moduli are Voigt's averages, an upper bound. Neighbours are counted within 1.32 times the cation's usual distance to its three nearest anions, and their means are over the cations. The mean bond length averages each kind of bond's median. The formation energy is from the elements' crystals and molecules, whose runs had their own cutoff and k-meshes, with no correction. The electrons' responses are plain r²SCAN's. The spectrum is of independent electrons on a finer mesh, with the empty bands raised by HSE06's shift. Tauc's line is fitted where α is 30,000 to 200,000 per cm, and no gap is given where it ends well below the cells' lowest transitions. The index is at 633 nm, from ε∞ in a finite field, with that spectrum's dispersion.", "check_against_measurements": {"summary": "Against measurements on dense films and bulk glasses of oxides and oxynitrides, this method's mean error, and its root-mean-square error in a change, were: density 1% low and 5% (45 cases); Young's modulus 18% low and 21% (29 cases); index 1% high and 3% (34 cases); dielectric constant κ 3% low and 37% (76 cases); Tauc gap 13% low and 23% (31 cases, and 1 with no value). Over amorphous materials of all sorts, they were 1% high and 2% for 50 bond lengths, and 1% high and 13% for 53 coordination numbers. No formation energy or thermal conductivity was compared.", "properties": {"density": {"bar": "met", "least_change_taken_as_resolved": "12%"}, "Young's modulus": {"bar": "missed, with an error in a change of 21% (23% among films), against a bar of 11% and 64% for predicting no change", "least_change_taken_as_resolved": "26%"}, "refractive index": {"bar": "missed, with an error in a change of 4.1% among films, against a bar of 3.5% and 19% for predicting no change", "least_change_taken_as_resolved": "7%"}, "dielectric constant κ": {"bar": "missed, with an error in a change of 37% (45% among films), against a bar of 15% and 90% for predicting no change", "least_change_taken_as_resolved": "45%"}, "Tauc gap": {"bar": "missed, with an error in a change of 23%, against a bar of 9% and 39% for predicting no change", "least_change_taken_as_resolved": "26%"}, "mean bond length": {"bar": "missed, with an error in a change of 2.7% among films, against a bar of 2% and 22% for predicting no change", "least_change_taken_as_resolved": "4%"}, "mean coordination number": {"bar": "missed, with an error in a change of 13% (15% among films), against a bar of 10% and 69% for predicting no change", "least_change_taken_as_resolved": "17%"}}}, "atoms_in_the_cell": {"Al": 11, "N": 7, "O": 56, "Si": 16, "Zr": 9}, "density_g_per_cm3": 3.282, "youngs_modulus_gpa": 77.177, "mean_coordination": 4.667, "mean_bond_length_angstrom": 1.851, "formation_energy_ev_per_atom": -2.929, "static_dielectric_constant": 9.717, "refractive_index": 1.747, "tauc_gap_ev": 5.281, "bulk_modulus_gpa": 60.434, "shear_modulus_gpa": 29.98, "electronic_dielectric_constant": 2.982, "hse06_gap_between_levels_at_gamma_ev": 4.648, "failures": [], "structure_from_the_learned_potential": {"cubic_cell_side_angstrom": 10.927, "positions_angstrom": {"Al": [[10.835, 2.651, 0.971], [3.964, 4.035, 10.333], [10.13, 6.767, 1.983], [10.877, 1.585, 9.019], [0.41, 4.982, 3.989], [4.832, 3.649, 1.973], [3.755, 9.12, 0.262], [6.596, 10.384, 6.306], [2.239, 7.473, 3.742], [8.892, 6.156, 7.649], [10.645, 9.768, 3.329]], "N": [[3.346, 4.857, 1.084], [4.438, 5.575, 5.338], [5.598, 5.396, 2.356], [4.294, 7.327, 0.107], [3.589, 0.008, 4.256], [9.217, 6.182, 9.464], [0.605, 4.263, 0.64]], "O": [[9.748, 9.817, 7.35], [3.197, 8.268, 5.001], [6.469, 2.826, 2.345], [5.698, 10.921, 2.175], [7.169, 8.919, 1.251], [9.757, 8.362, 2.676], [0.075, 3.431, 9.069], [0.851, 0.738, 4.685], [7.509, 0.344, 0.429], [9.757, 4.732, 7.055], [1.711, 5.995, 4.767], [2.44, 3.442, 5.421], [2.289, 10.029, 10.746], [8.713, 2.678, 3.812], [7.646, 4.3, 0.135], [9.253, 0.077, 2.964], [6.697, 2.31, 9.128], [7.203, 0.14, 7.748], [8.032, 2.474, 6.824], [6.459, 0.708, 5.107], [3.723, 6.787, 2.923], [0.173, 8.158, 8.867], [6.029, 7.358, 4.364], [1.027, 5.906, 9.586], [9.09, 2.361, 1.3], [2.176, 5.146, 7.142], [1.474, 9.176, 3.366], [0.063, 10.28, 1.378], [4.854, 5.159, 9.446], [2.435, 10.189, 6.61], [9.223, 9.599, 9.986], [7.269, 6.014, 7.023], [9.848, 5.398, 3.174], [0.138, 2.061, 2.631], [5.063, 7.483, 8.263], [10.784, 3.727, 5.105], [1.167, 6.42, 2.315], [1.611, 4.055, 3.029], [5.149, 10.036, 10.691], [9.136, 1.503, 9.066], [6.762, 6.722, 10.196], [3.939, 2.639, 3.142], [7.63, 8.954, 5.982], [10.29, 9.504, 5.092], [0.669, 1.415, 10.84], [2.212, 0.536, 2.043], [3.615, 9.189, 2.013], [5.061, 9.498, 6.269], [10.545, 7.542, 0.417], [0.514, 1.796, 7.247], [7.357, 4.81, 4.428], [8.492, 6.22, 1.291], [2.487, 3.595, 9.597], [9.625, 7.319, 6.556], [0.463, 10.792, 8.785], [5.003, 2.932, 0.314]], "Si": [[4.31, 6.271, 1.418], [1.75, 4.959, 1.676], [8.033, 5.865, 10.656], [10.698, 6.926, 9.854], [6.297, 10.221, 0.842], [5.211, 6.709, 9.67], [1.334, 0.044, 0.663], [5.071, 6.194, 3.866], [1.108, 4.333, 9.952], [9.226, 8.786, 6.138], [10.337, 9.57, 8.87], [7.777, 1.563, 8.166], [2.805, 10.166, 2.946], [9.456, 1.668, 2.812], [3.607, 9.721, 5.563], [2.877, 5.07, 5.68]], "Zr": [[8.627, 3.805, 5.579], [7.031, 2.345, 0.102], [0.681, 3.822, 6.993], [9.034, 9.475, 1.006], [5.407, 1.179, 3.609], [7.78, 4.55, 2.558], [2.014, 2.133, 3.846], [5.814, 7.145, 6.405], [0.62, 10.831, 6.459]]}}, "structure_relaxed_by_dft": {"cubic_cell_side_angstrom": 10.902, "positions_angstrom": {"Al": [[10.793, 2.643, 0.963], [3.96, 3.998, 10.293], [10.129, 6.758, 1.986], [10.852, 1.585, 8.995], [0.41, 4.962, 3.988], [4.813, 3.641, 1.965], [3.746, 9.099, 0.238], [6.585, 10.361, 6.303], [2.237, 7.455, 3.727], [8.87, 6.132, 7.629], [10.638, 9.767, 3.338]], "N": [[3.339, 4.839, 1.073], [4.432, 5.569, 5.31], [5.594, 5.39, 2.329], [4.272, 7.309, 0.087], [3.587, 0.015, 4.248], [9.209, 6.174, 9.443], [0.599, 4.254, 0.639]], "O": [[9.711, 9.781, 7.342], [3.195, 8.251, 4.986], [6.457, 2.834, 2.338], [5.668, 0.038, 2.144], [7.13, 8.897, 1.271], [9.755, 8.344, 2.691], [0.065, 3.426, 9.049], [0.83, 0.695, 4.651], [7.503, 0.338, 0.43], [9.728, 4.71, 7.044], [1.704, 5.983, 4.755], [2.429, 3.434, 5.412], [2.271, 9.998, 10.713], [8.674, 2.665, 3.818], [7.634, 4.303, 0.14], [9.223, 0.071, 2.98], [6.659, 2.306, 9.119], [7.188, 0.122, 7.756], [8.025, 2.445, 6.821], [6.471, 0.695, 5.095], [3.716, 6.775, 2.906], [0.183, 8.142, 8.841], [6.026, 7.348, 4.334], [1.051, 5.897, 9.569], [9.05, 2.356, 1.307], [2.173, 5.143, 7.133], [1.484, 9.153, 3.344], [0.051, 10.273, 1.385], [4.852, 5.135, 9.427], [2.431, 10.173, 6.606], [9.189, 9.562, 9.976], [7.245, 6.009, 7.008], [9.831, 5.376, 3.154], [0.127, 2.062, 2.627], [5.036, 7.472, 8.231], [10.754, 3.708, 5.091], [1.17, 6.409, 2.312], [1.611, 4.042, 3.025], [5.14, 10.016, 10.639], [9.108, 1.506, 9.083], [6.742, 6.716, 10.166], [3.924, 2.641, 3.14], [7.601, 8.915, 5.993], [10.26, 9.472, 5.083], [0.668, 1.417, 10.811], [2.213, 0.543, 2.03], [3.63, 9.176, 1.991], [5.053, 9.48, 6.259], [10.549, 7.525, 0.423], [0.509, 1.786, 7.223], [7.339, 4.811, 4.412], [8.485, 6.239, 1.28], [2.478, 3.558, 9.569], [9.618, 7.284, 6.533], [0.453, 10.769, 8.771], [4.985, 2.906, 0.317]], "Si": [[4.297, 6.259, 1.4], [1.746, 4.945, 1.67], [8.019, 5.865, 10.622], [10.693, 6.912, 9.831], [6.275, 10.204, 0.83], [5.192, 6.692, 9.636], [1.326, 0.047, 0.657], [5.069, 6.177, 3.842], [1.11, 4.321, 9.928], [9.204, 8.751, 6.126], [10.306, 9.546, 8.863], [7.753, 1.552, 8.172], [2.817, 10.145, 2.931], [9.422, 1.661, 2.82], [3.597, 9.706, 5.554], [2.878, 5.064, 5.672]], "Zr": [[8.599, 3.792, 5.577], [7.02, 2.34, 0.121], [0.683, 3.811, 6.98], [9.004, 9.428, 1.025], [5.415, 1.201, 3.607], [7.771, 4.57, 2.544], [2.0, 2.124, 3.84], [5.811, 7.175, 6.379], [0.609, 10.793, 6.449]]}}, "run_times": ["melt and quench on the learned potential PET-MAD-S 1.6 (with VASP's single points, to correct its pressure), 6 runs (98 to 104 atoms): 8,809 to 10,772 s each on 4 vCPUs (AMD EPYC).", "r²SCAN+rVV10 relaxation in VASP, 6 runs (98 to 104 atoms): 280 to 660 s each on 16 vCPUs (AMD EPYC, Intel Xeon).", "r²SCAN response to a field in VASP, 4 runs (99 to 104 atoms): 673 to 2,605 s each on 16 vCPUs (AMD EPYC, Intel Xeon).", "r²SCAN+rVV10 force constants in VASP, 4 runs (99 to 104 atoms): 432 to 599 s each on 16 vCPUs (AMD EPYC).", "r²SCAN+rVV10 elastic constants in VASP, 6 runs (98 to 104 atoms): 692 to 1,180 s each on 16 vCPUs (AMD EPYC).", "HSE06 levels in VASP, 4 runs (99 to 104 atoms): 117 to 202 s each on 16 vCPUs (AMD EPYC, Intel Xeon).", "r²SCAN optical spectrum in VASP, 4 runs (99 to 104 atoms): 484 to 988 s each on 16 vCPUs (AMD EPYC, Intel Xeon)."]}